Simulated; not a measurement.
{"formula": "Cu2ZnSiSe4", "space_group": "Pmn2_1", "property": "point defect", "of": {"defect": "P on Si's site"}, "method": {"name": "HSE06 supercell at one k-point, with the atoms relaxed from where r²SCAN left them after a search in PBEsol, and corrected for its size, with r²SCAN's changes of energy in a larger supercell of 160 atoms", "program": "VASP 6.6.1, with our DFT code for the band gap and the permittivities, and pydefect 0.10.1 for the correction", "known_error": "Twenty donors' levels were 0.13 eV from measured ones on average, but the eight deeper than 0.1 eV were 0.3 off and the worst 1.2; those tests had no larger supercell and no relaxation in the hybrid."}, "notes": ["Charges from +1 to −1 were calculated, in a supercell of 64 atoms whose images lie 12.1 Å apart. There, at one mean-value k-point, away from Γ, VASP relaxed eleven defect structures with PBEsol, and then, with r²SCAN, the best at each charge that the defect held. A relaxation stops, often at its first step in the second functional, once it is predicted to gain under 4 meV more in the first or 8 meV in the second, and that gain is counted. One that runs out of steps may have up to 50 meV left. The size correction (after Kumagai and Oba) uses a static permittivity of 9.5 to 10.4 by axis.", "Only the nearest neighbours are listed, so longer bonds may be left out.", "The remaining notes are on the crystal's structure and ground state.", "r²SCAN puts Cu's and Ag's filled d levels too high, so such a compound's gap is typically 0.6 to 1.1 eV too narrow, and can close."], "caution": "Some of these results are doubtful; see the notes after them.", "structure": {"cell": {"a": 7.738, "b": 6.772, "c": 6.452}, "sites": [["Cu", "4b", 0.2478, 0.1732, 0], ["Zn", "2a", 0, 0.3484, 0.4898], ["Si", "2a", 0, 0.6687, 0.9899], ["Se", "2a", 0, 0.3493, 0.8726], ["Se", "2a", 0, 0.6813, 0.3471], ["Se", "4b", 0.2399, 0.8369, 0.8703]], "relaxed_in": "r²SCAN", "starting_structure": "a calculated one from the Materials Project"}, "values": {"host_band_gap_eV": 1.75, "stable_charges": [1, 0, -1], "transition_levels": [{"charges": "+1/0", "above_valence_band_eV": 0.97, "below_conduction_band_eV": 0.78}, {"charges": "0/-1", "above_valence_band_eV": 1.26, "below_conduction_band_eV": 0.49}], "capture_of_a_carrier": {"charge_before": 0, "captures": "hole", "zero_phonon_line_eV": 0.97, "relaxation_energy_eV": 0.38, "mean_phonon_energy_meV": 23, "huang_rhys_factor": 16.6, "classical_barrier_to_nonradiative_capture_eV": 0.24, "emission_peak_if_radiative_eV": 0.59, "emission_width_at_300_K_eV": 0.34}}, "ground_state": {"method": "r²SCAN", "program": "our DFT code", "energy_above_hull_meV_per_atom": 4, "magnetic_order": "none"}, "notes_on_the_results": {"notes": ["VASP then relaxed the perfect cell and three of the defect's structures in HSE06, on the same lattice. The perfect cell's atoms moved by up to 0.02 Å, which gained 0.09 eV, and the defect's structures were given the same moves beforehand. The valence-band top is the perfect cell's highest level, moved by r²SCAN's step from its k-point to the true top. The gap of 1.75 eV is HSE06's by our DFT code on r²SCAN's structure, plus the 0.07 eV by which relaxing widened it at the cell's k-point.", "With r²SCAN, VASP also relaxed the states that are stable or nearly so in a larger supercell, of 160 atoms whose images lie 15.5 Å apart, and corrected them likewise. That changed their energies by −0.01 eV at +1, +0.03 eV at 0 and +0.09 eV at −1. HSE06 wasn't run in that cell, and its energies at those charges are given the same changes.", "As the Fermi level rises through the gap, the defect's charge goes from +1 to 0, then −1. (+1/0) lies 0.97 eV above the valence-band top and 0.78 eV below the conduction-band bottom. (0/−1) lies 1.26 eV above the valence-band top and 0.49 eV below the conduction-band bottom.", "Counting from the valence-band top, the study from r²SCAN's energies, in HSE06's gap of 1.68 eV on r²SCAN's structure, has (+1/0) at 0.85 eV; (0/−1) at 1.23 eV.", "At a charge of +1, it has 4 Se at 2.22 to 2.25 Å, where Si had 4 Se at 2.29 Å. At a charge of 0, with one unpaired electron and 68% of the atoms' spin on three Se and one P, it has 4 Se at 2.29 to 2.38 Å, where Si had 4 Se at 2.29 Å. At a charge of −1, it has 4 Se at 2.33 to 2.50 Å, where Si had 4 Se at 2.29 Å.", "The defect's own relaxation in HSE06 gained 0.03 eV at +1, 0.02 eV at 0 and 0.04 eV at −1.", "At a charge of 0 the defect can capture a hole from the valence-band top, which frees 0.97 eV. The atoms then move, by 2.7 amu^½ Å in mass-weighted distance, and give 0.38 eV to phonons, so the emission peaks at 0.59 eV. Of that relaxation, 0.03 eV is the correction for the cell's size, mostly for the ions' polarisation beyond it. The motion and its forces are only those within the cell. By the forces that set off that motion, the phonons' mean energy is 23 meV, and so the Huang–Rhys factor is 17. That makes the band 0.22 eV wide at half its height in the cold, and 0.34 eV at 300 K. The two states' parabolas cross 0.24 eV up, which is the classical barrier to capture without light. Any error in HSE06's gap passes into these energies. Stiff modes rule the phonons' mean energy, so the Huang–Rhys factor is a lower bound. In our one test, HSE06 put the emission of C in GaN 0.6 eV too low.", "Another form of this crystal is 4 meV per atom lower, so this one may be unstable to a distortion that this supercell can't hold."]}, "run_times": {"this_property": ["Our DFT code, r²SCAN single point (16 atoms, 36 k-points): 20 s on 4 vCPUs (AMD EPYC).", "Our DFT code, HSE06 single point with band energies (16 atoms, 54 k-points, bands at 3 k-points): 4.3 min on 16 vCPUs (AMD EPYC).", "Our DFT code, r²SCAN single point with band energies (16 atoms, 54 k-points, bands at 4 k-points): 31 s on 4 vCPUs (Intel Xeon).", "Our DFT code, r²SCAN DFPT Γ-point phonons, permittivity and Born charges with their ground state (16 atoms, 72 k-points, further k-points of its own for the field's response): 24 min on 4 vCPUs (Intel Xeon Platinum 8259CL).", "pydefect, finite-size charge corrections, 16 runs: 2 to 3 s each on 4 vCPUs, summing to 36 s.", "Its runs, timed or not, include those on the perfect crystal, and the semilocal search for the defect's structures."]}}